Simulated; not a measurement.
{"formula": "KBaB5O9", "space_group": "P2_1/c", "property": "effective masses", "method": {"name": "r²SCAN without spin–orbit coupling or phonons, as the bare bands' conductivity masses, averaged over each edge's carriers at 300 K", "program": "The DFT code and BoltzTraP2 26.3.1", "known_error": "We have no test on bands as narrow as its holes', whose masses depend strongly on the functional, and whose real carriers often hop as small polarons, while in our tests the electrons' masses of 12 semiconductors were 8% off HSE06's."}, "notes": ["A carrier's mass is the harmonic mean over directions.", "The distance to the next band is the least at one k-point, among the states within 0.1 eV of the edge.", "Values are capped at 50 mₑ. A heavier mass is only rough, and the interpolation's noise can make it far too light.", "Coordinates of k are in the reciprocal axes of the conventional cell.", "The remaining notes are on the crystal's structure and ground state.", "The gap in r²SCAN is typically 20 to 30% too narrow, by our tests."], "values": {"electron_mass_mₑ": 0.7, "electron_masses_by_direction_mₑ": {"along b": 0.62, "along [101]": 0.67, "at 24° from a": 0.83}, "electron_density_of_states_mass_mₑ": 0.69, "effective_density_of_conduction_states_at_300_K_per_cm3": 1.4e+19, "conduction_bottom_at": "Γ", "distance_to_the_next_conduction_band_eV": 0.42, "hole_mass_mₑ": 7.1, "hole_masses_by_direction_mₑ": {"along b": 4.0, "along c": 5.9, "normal to the bc plane": "over 50"}, "hole_density_of_states_mass_mₑ": 6.8, "effective_density_of_valence_states_at_300_K_per_cm3": 4.4e+20, "valence_top_at": "zone-boundary point k = (0.5, 0, 0)", "distance_to_the_next_valence_band_eV": 0.0}, "structure": {"cell": {"a": 6.73, "b": 8.36, "c": 14.311, "beta": 92.75}, "sites": [["K", "4e", 0.0136, 0.1425, 0.4024], ["Ba", "4e", 0.4272, 0.5322, 0.7267], ["B", "4e", 0.0388, 0.2085, 0.6796], ["B", "4e", 0.104, 0.5191, 0.3085], ["B", "4e", 0.2956, 0.7276, 0.3977], ["B", "4e", 0.3417, 0.1919, 0.571], ["B", "4e", 0.433, 0.691, 0.0578], ["O", "4e", 0.0576, 0.1178, 0.2064], ["O", "4e", 0.1266, 0.1218, 0.7618], ["O", "4e", 0.1516, 0.1733, 0.5959], ["O", "4e", 0.1666, 0.6665, 0.8413], ["O", "4e", 0.2547, 0.5594, 0.3718], ["O", "4e", 0.2847, 0.7499, 0.4975], ["O", "4e", 0.3801, 0.1586, 0.4792], ["O", "4e", 0.4065, 0.6711, 0.1487], ["O", "4e", 0.4924, 0.2432, 0.6315]], "relaxed_in": "r²SCAN", "starting_structure": "a calculated one from the Materials Project"}, "ground_state": {"method": "r²SCAN", "program": "dft", "energy_above_hull_meV_per_atom": 0, "magnetic_order": "none"}, "notes_on_the_results": {"notes": ["Holes, whose edge lies at the zone-boundary point k = (0.5, 0, 0): 4.04 mₑ along b, 5.90 along c and 120 normal to the bc plane, with a harmonic mean of 7.06. Their density-of-states mass, with all bands and valleys, is 6.77 mₑ. At the edge's own wavevector, the next band lies 0.12 eV lower. Among the states within 0.1 eV of the edge, that vertical distance falls to zero."]}, "run_times": {"this_property": ["r²SCAN single point with band energies, 7 runs (64 atoms, 12 k-points): from 11 s (bands at 1 k-point) to 2.3 min (bands at 320 k-points) on 16 vCPUs (AMD EPYC), summing to 8.1 min.", "BoltzTraP2, band interpolation and Boltzmann transport (64 atoms, 10 bands, 428 irreducible k-points): 13 s on 4 vCPUs (AMD EPYC).", "Together these used 2.2 vCPU-hours."]}}